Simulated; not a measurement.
{"formula": "In3AsTeSe2", "space_group": "Cm", "property": "a calculation that gave no result", "of": {"calculation": "a switching path"}, "method": {"name": "a switching path, for the crystal as relaxed in r²SCAN+rVV10", "program": "The DFT code for the ground state"}, "notes": ["The remaining notes are on the crystal's structure and ground state.", "Without spin–orbit coupling, a narrow gap in r²SCAN+rVV10 of a compound of Sb, Te, Hg or Tl can be too wide as well as too narrow."], "structure": {"cell": {"a": 13.888, "b": 4.24, "c": 7.481, "beta": 99.71}, "sites": [["In", "2a", 0, 0, 0], ["In", "2a", 0.2327, 0, 0.7731], ["In", "2a", 0.4925, 0, 0.5147], ["As", "2a", 0.4253, 0, 0.8196], ["Te", "2a", 0.9032, 0, 0.3054], ["Se", "2a", 0.1843, 0, 0.0843], ["Se", "2a", 0.683, 0, 0.5559]], "relaxed_in": "r²SCAN+rVV10", "starting_structure": "a calculated one, made by putting other elements into a structure from the Materials Project or the Crystallography Open Database and relaxing it with the learned potential PET-OMat"}, "ground_state": {"method": "r²SCAN+rVV10", "program": "dft", "energy_above_hull_meV_per_atom": 22, "magnetic_order": "none"}, "notes_on_the_results": {"notes": ["The polarisation would be the change from a reference, a non-polar structure halfway to the reversed crystal, and each one that DFT was given couldn't be relaxed, or changed too far as it relaxed. The search found only far references, which take a large shear, or a shift of over 1.2 Å for some atom or 0.56 Å as a root mean square. A real crystal may well not switch by so long a route. Of four far references that were found, DFT was given only the nearest two."]}, "run_times": {"this_calculation": ["The learned potential PET-OMat, screening of polarisation-switching paths (7 atoms, 4 paths): 17 s on 4 vCPUs (Intel Xeon).", "r²SCAN+rVV10 relaxation, 6 runs (7 atoms): from 14 s (84 k-points, 14 steps) to 43 s (567 k-points, 7 steps) on 16 vCPUs (AMD EPYC), summing to 2.4 min.", "Together these used 40 vCPU-minutes."]}}